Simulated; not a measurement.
{"formula": "Ni0.254Ir0.746", "space_group": "Fm-3m", "property": "random alloy", "of": {"alloy": "Ni1-xIrx", "x": 0.746}, "method": {"name": "r²SCAN on a special quasirandom cell of 63 atoms, at 0 K and without the entropy of mixing", "program": "The DFT code, and icet 4.0 for the arrangement", "known_error": "In our tests on eight alloys of two metals, the mixing energy missed the measured or fitted one by 17 meV per atom on average, and by 48 in Cu–Au."}, "notes": ["The cell's spins were started in the ferromagnetic order that was found for Ni. No other start was tried, so a lower state may exist, and a real alloy's spins may be disordered. The mixing energy is taken from each end member's own lowest state, which for Ir has no moments.", "In our tests on metals, r²SCAN made strong magnets' moments 14% too large on average, and gave moments to many that have no magnetic order, which can also shift a mixing energy.", "Spin–orbit coupling is left out, though it is strong on Ir, and can change or remove the moments, and with them the order and any gap.", "The distances are means over each shared site's 12 nearest atoms.", "The formation energy is relative to fcc Ir and ferromagnetic fcc Ni.", "Our list of phases has no other structure of this formula, so none was compared."], "structure": {"cell": {"a": 3.775}, "sites": [[{"Ni": 0.254, "Ir": 0.746}, "4a", 0, 0, 0]], "relaxed_in": "r²SCAN", "starting_structure": "one between the relaxed Ni and Ir, both begun in the structure of Ni, which is a measured one from the Crystallography Open Database"}, "values": {"mixing_energy_meV_per_atom": 32.3, "interaction_parameter_eV_per_shared_site": 0.17, "formation_energy_eV_per_atom": 0.032, "net_spin_moment_μB_per_atom": 0.26, "mean_sizes_of_spin_moments_in_atomic_spheres_μB": {"Ir": 0.14, "Ni": 0.66}, "density_g_per_cm3": 19.55, "volume_Å3_per_atom": 13.45, "volume_above_vegards_law_percent": 1.9, "mean_nearest_neighbour_distances_Å": {"Ni–Ni": 2.65, "Ni–Ir": 2.66, "Ir–Ir": 2.68}}, "ground_state": {"method": "r²SCAN", "program": "dft", "energy_above_hull_meV_per_atom": 43}, "notes_on_the_results": {"notes": ["Among measured and predicted phases the hull is of NiIr (I4_1/amd) and Ir in its lowest form, and lies 11 meV per atom below the end members in this structure, from which the mixing energy is taken.", "The mixing energy takes the end members on their usual meshes, and would be 32.8 meV per atom with them on the cell's own k-points. In our tests on small cells of metals, the k-points left errors of up to 4 meV per atom in the mixing energy.", "The structure is the supercell's average, in Ni's symmetry, and the atoms lie up to 0.09 Å from its sites. A learned potential took the relaxation's first steps, and DFT finished it."]}, "run_times": {"this_property": ["r²SCAN single point, 18 runs: from 1 s (1 atom, 9×9×9 k-mesh, spin-polarised) to 96 s (1 atom, 7,560 k-points, spin-polarised) on 4 vCPUs, summing to 3.1 min.", "r²SCAN single point (63 atoms, 120 k-points, spin-polarised): 78 min on 32 vCPUs (AMD EPYC).", "r²SCAN relaxation, 5 runs: from 4 s (1 atom, 18×18×18 k-mesh, 5 steps) to 24 s (2 atoms, 4,000 k-points, spin-polarised, 5 steps) on 4 vCPUs, summing to 64 s.", "r²SCAN relaxation, 2 runs (spin-polarised): 27 s (2 atoms, 10,976 k-points, 5 steps) and 4.5 h (63 atoms, 60 k-points, 6 steps) on 16 vCPUs.", "r²SCAN single point with band energies, 2 runs (1 atom): 2 s (14×14×14 k-mesh, bands at 413 k-points) and 10 s (27×27×27 k-mesh, bands at 572 k-points, spin-polarised) on 4 vCPUs.", "The learned potential PET-MAD, first guess at the structure, which DFT may not use (1 atom): 18 s on 4 vCPUs (Intel Xeon).", "The learned potential PET-OMat, relaxations of the shaken end members, with the choice of their supercell (63 atoms): 31 s on 4 vCPUs (Intel Xeon).", "icet and the learned potential PET-OMat, search for a special quasirandom structure, and its relaxation to start DFT from (63 atoms): 22 s on 4 vCPUs (Intel Xeon).", "Together these used 114 vCPU-hours.", "Its runs, timed or not, include those on its pure end members."]}}